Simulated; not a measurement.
{"formula": "WO3", "space_group": "P2_12_12_1", "property": "orbital make-up of the electronic states", "method": {"name": "r²SCAN, with Löwdin's projections of the states", "program": "our DFT code", "known_error": "In our tests on 61 crystals, our DFT code and VASP agreed within 0.05 eV on a centre and 1 point on a share nine times in ten, but another choice of orbitals often changes a share by 10 to 60% of itself, and typically moves a centre by 0.1 eV, or by 0.3 for an early metal's d and 0.7 for a metal's p."}, "notes": ["Our DFT code projects the states on free atoms' orbitals, made orthogonal by Löwdin's method, and our own script averages over energy, so counts and shares are approximate.", "A shell's centre is the mean energy of the middle 80% of its filled states, over all its element's atoms, and its marks are the means around their 10% and 90% points. Its count includes its share of the bonds, so a formally empty shell has one too.", "What a shell has below the lowest energy that is counted, as in the 2s bands of N, O and F, is left out, so its count can be short.", "Energies are from the valence-band top, and states are counted down to −12 eV. A shell may have gaps between its marks, so its centre is a mean and needn't be a level. Weight in a distant band can pull a mark far out, and the centre too.", "The shares of the highest filled and the lowest empty state are means over any states that are degenerate with them. Those within 0.3 eV can differ, since a flatter band nearby can outweigh that state.", "The rest of the states lies in shells that aren't named, such as most elements' outer s, or in no orbital, as between the atoms. Most metals' empty p shells aren't projected on, so their neighbours' counts and shares take in part of that weight.", "These states are calculated without spin–orbit coupling, which would split W 5d.", "The remaining notes are on the crystal's structure and ground state.", "The gap in r²SCAN is typically 20 to 30% too narrow, by our tests."], "structure": {"cell": {"a": 5.196, "b": 5.287, "c": 7.736}, "sites": [["W", "4a", 0.2348, 0.0028, 0.0361], ["O", "4a", 0.0364, 0.2873, 0.0329], ["O", "4a", 0.0306, 0.2789, 0.467], ["O", "4a", 0.1845, 0.0078, 0.7559]], "relaxed_in": "r²SCAN", "starting_structure": "a calculated one from the Alexandria database"}, "values": {"filled_shells": {"W 5d": {"electrons_per_atom": 3.0, "centre_eV": -4.31, "lower_mark_eV": -6.3, "upper_mark_eV": -2.5}, "O 2p": {"electrons_per_atom": 4.8, "centre_eV": -2.66, "lower_mark_eV": -5.6, "upper_mark_eV": -0.6}}, "shares_within_0.3_eV_of_the_valence_band_top_percent": {"O 2p": 99, "the rest": 1}, "shares_within_0.3_eV_of_the_conduction_band_bottom_percent": {"W 5d": 78, "O 2p": 20, "the rest": 2}, "shares_of_the_highest_filled_state_percent": {"O 2p": 99, "the rest": 1}, "shares_of_the_lowest_empty_state_percent": {"W 5d": 80, "O 2p": 19, "the rest": 1}}, "ground_state": {"method": "r²SCAN", "program": "our DFT code", "energy_above_hull_meV_per_atom": 0, "magnetic_order": "none"}, "run_times": {"this_property": ["Our DFT code, r²SCAN single point with density of states (16 atoms, 100 k-points, 847-point k-mesh for the density of states): 25 s on 16 vCPUs (AMD EPYC)."]}}